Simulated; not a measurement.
{"defect": "one of the stack's own Si–Si bonds", "passivant": "Cl", "place": "1.6 Å into the Si₀.₅Ge₀.₅ from interface 1, strained Si₀.₅Ge₀.₅(001) under SiO₂", "stack": "SiO₂ on strained Si₀.₅Ge₀.₅(001)", "series": ["the passivants of one bond (at Si89–Si104, one of the stack's own Si–Si bonds) in a stack of SiO₂ on strained Si₀.₅Ge₀.₅(001), by the passivant"], "model": "The clean cell has 208 atoms and is 10.9 × 10.9 Å in the plane. It repeats 18 Å of Si₀.₅Ge₀.₅ and 12 Å of amorphous SiO₂, with no vacuum. In the plane the Si₀.₅Ge₀.₅ has r²SCAN's lattice constant of Si (a = 5.444 Å). The alloy is ordered, but its atoms that bond to the film's anions are all Si, and so are those that bear H. Its band edges are those of a 16-atom cell, which in r²SCAN lay within 0.06 eV (about 10% of the gap) of the mean of six random 64-atom ones. The film is one small, fully bonded network of about 2.2 g/cm³, which stands in for the glass. The channel's atoms with one, two and three bonds to O number 2, 5 and 2 at interface 1, and 2, 5 and 0 at interface 2. The cell has the bonds of a model of SiO₂ on Si(001). That is one of 48 networks that were annealed by switching bonds under a model of springs, with six H atoms on chosen sorts of site. The learned potential PET-MAD relaxed the lowest, and r²SCAN chose among eight for a low energy, a clean gap, a small field in the channel and a usual density. The cell was aged until 47 anneals and pushes with PET-MAD proposed nothing that r²SCAN put 0.01 eV lower. r²SCAN then relaxed its atoms and its period. A real interface has many local structures, and this is only one. The disorder of so small a cell leaves a built-in field of about 0.5 V/nm in the film, in HSE06, which shifts its levels with depth.", "method": "Plane-wave PAW DFT in our DFT code, with waves that fade out about a cutoff of 510 eV and end at 561, the one k-point (¼, ¼, ¼) and 0.01 eV of Gaussian smearing. The meta-GGA r²SCAN and the screened hybrid HSE06 each relaxed all the atoms, at a fixed lattice. The learned potential PET-MAD, which knows no charge, relaxed 44 starts of the bare defect and 46 with the passivant, and proposed their forms. Rough neutral single points, and then the relaxed states' orbitals, suggested which charges could be stable with the Fermi level between about -1.6 and 2.5 eV on HSE06's scale below. No charge past ±4 was tried, nor past ±2 in a cell that differs from the clean one only by an O atom or an added H. r²SCAN relaxed the likeliest forms, and any that were built by rule, with the charge +3, +2, +1 or 0 when bare and +1, 0 or −1 with the passivant. In each charge that the bare defect or the passivated one held, it also relaxed any new form among the lowest two that another learned potential found from those forms and 32 or more distortions. For the bare and the passivated defect that search had two rounds, whose starts and forms are counted together, repeats included. The second had more and other distortions, and handed up to twice as many forms to r²SCAN. HSE06 relaxed the lowest of them, and further starts. Each charge's lowest state was then solved again with a free spin and a search for lower electronic states. A charge counts only if it stays at the defect, and its periodic images are removed by this study's own solution of Komsa and Pasquarello's model for layered dielectrics. The single points are only of the charges that HSE06 holds. So small a cell can't show a shallow level. A layer's band edges are calculated apart, in the same functional on a k-mesh, and lined up by the potential at its inner atoms. They are the bulk material's, and lack a thin layer's confinement, though a monolayer's are those of the lone sheet. A crystal's have r²SCAN's shift from spin–orbit coupling, which nothing else has, and a glass's lie in the tails of its bands. No energy has vibrations or temperature.", "known_errors": "Against 10 measured activation energies of H₂'s reaction with dangling bonds and of the H's loss, with zero-point terms, HSE06 was 0.35 eV off on average (16% of their size). That missed our marks, but beat predicting no change between like cases. The others' mean misses were: HISS 0.36 eV (17%), r²SCAN 0.39 eV (18%). At the Si and Ge of a channel, its barriers counted from H₂ in the gas were on average 0.33 eV too low (21%), and its energies to free an H atom 0.48 eV too high (18%). Some of the measured barriers count from H₂ dissolved in the oxide, which could move that first error by 0.1 eV (6%) either way. Those are all in Si, SiGe, SiC or SiO₂, and no other material's, passivant's or step's energy was checked. r²SCAN's anharmonic X–H stretches were on average 2.6% from 12 measured ones, some of them on free surfaces. That failed our check, as it did no better between like cases than predicting no change. Against 10 measured levels of dangling bonds at Si and SiC under SiO₂, HSE06 was 0.58 eV off on average (28% of the gap). That failed our check, as it did no better between like cases than predicting no change. On Si its +1/0 levels were on average 0.31 eV too low (28%), and its 0/−1 levels 0.13 eV too high (12%). On SiC those of a C adatom over a second-layer C, which may not be the measured centre, were 2.01 eV too high (62%). Against 46 measured levels of main-group defects in bulk crystals, placed in the middle of such stacks' channels, HSE06 gave a value for 43, and was 0.13 eV off on average (7% of the gap). That missed our marks, but beat predicting no change between like cases. Against 24 measured levels of transition metals placed likewise, HSE06 was 0.18 eV off on average (13% of the gap). That passed our check. Against 9 measured levels in insulators, which are less surely assigned, HSE06 gave a value for 7, and was 0.54 eV off on average (8% of the insulator's calculated gap), mostly too low. That missed our marks, but beat predicting no change between like cases. Against 36 measured valence offsets at insulators, HSE06 was 0.73 eV off on average (36% of their size), mostly too low. That missed our marks, but beat predicting no change between like cases. HSE06's isotropic hyperfine couplings were a median of 22% from 9 measured ones. That missed our marks, but beat predicting no change between like cases. This stack's HSE06 barrier for electrons from Si₀.₅Ge₀.₅ into amorphous SiO₂, as a mean over its interfaces, is 0.70 eV (23%) under one laboratory's measurement. A 4×4 k-mesh moved r²SCAN's formation energies of seven defects by up to 0.03 eV (about 1%) in a stack on Si that is 12 Å wide, and a Si vacancy's by 0.18 eV (about 5%) in one of 11 Å. The search for forms had one round unless the method says two, and it can miss a lower one, above all in a glass. After one round, a harder search put some charge over 0.1 eV lower in r²SCAN in 18 of 70 random defects, by 0.55 eV on average (19% of those formation energies) and up to 1.3. After two, a third round did so in 8 of 50 others, by 0.47 eV on average (23% of those formation energies) and up to 1.0. A state with fewer than two unpaired electrons had our DFT code's light search for lower electronic states, and its standard one lowered none of 180 such states. In 139 defects, VASP's r²SCAN levels on the same structures differed by 0.02 eV on average (0.8% of the first layer's HSE06 gap). In 73 cases drawn at random, a wider search from another seed found a passivated form over 0.1 eV lower in r²SCAN for 21, by up to 3.44 eV (74% of its binding energy). In 69 cases, VASP's r²SCAN binding energy on the same structures differed by 0.03 eV on average (0.5%).", "notes": ["In HSE06's charge +1 the passivant has left the defect's own atoms, and bonds to Si125.", "In HSE06's charge 0 the passivant has left the defect's own atoms, and bonds to Si125.", "In HSE06's charge −1 the passivant has left the defect's own atoms, and bonds to Si125.", "In HSE06's charge +1 and 0 the named bond is still whole, and another has broken.", "At a level outside the gap of Si₀.₅Ge₀.₅, one of the two charges would in time give its carrier to those bands. It stays at the defect here, since this thin cell's gap is wider or its own atoms hold it.", "With the passivant: In charge +1 it lies 0.6 Å into the Si₀.₅Ge₀.₅ from interface 1, strained Si₀.₅Ge₀.₅(001) under SiO₂.", "With the passivant: In charge 0 it lies 0.4 Å into the Si₀.₅Ge₀.₅ from interface 1, strained Si₀.₅Ge₀.₅(001) under SiO₂.", "With the passivant: In charge −1 it lies 0.4 Å into the Si₀.₅Ge₀.₅ from interface 1, strained Si₀.₅Ge₀.₅(001) under SiO₂."], "conventions": "Edges, levels and orbitals count from each functional's own valence edge of Si₀.₅Ge₀.₅, where that layer comes nearest to the bare defect. A built-in field makes that edge vary with depth, which moves any energy that changes the charge. A binding energy is what it takes to remove the passivant, and a reaction energy is negative where passivation gives energy off. An energy at an edge or at mid-gap has the Fermi level there in Si₀.₅Ge₀.₅, and each defect in its lowest held charge. Atoms keep their numbers in the clean stack, added ones follow those, and z runs across the layers. Each near atom is at its periodic image nearest the defect, so a bond may cross the cell's edge. An IAO charge is an atom's charge in our DFT code's intrinsic atomic orbitals.", "band_edges_eV": {"HSE06": {"Si₀.₅Ge₀.₅": {"valence": 0.0, "conduction": 0.74}, "amorphous SiO₂": {"valence": -3.99, "conduction": 3.48}}, "HISS": {"Si₀.₅Ge₀.₅": {"valence": 0.0, "conduction": 0.98}, "amorphous SiO₂": {"valence": -4.53, "conduction": 4.01}}, "TASK": {"Si₀.₅Ge₀.₅": {"valence": 0.0, "conduction": 0.72}, "amorphous SiO₂": {"valence": -3.8, "conduction": 4.7}}, "r²SCAN": {"Si₀.₅Ge₀.₅": {"valence": 0.0, "conduction": 0.42}, "amorphous SiO₂": {"valence": -3.37, "conduction": 2.99}}, "G₀W₀ from HSE06, in the bulk crystal, on HSE06's scale, with no like correction to the defect's levels": {"known_error": "G₀W₀'s edges aren't shown to be better than the hybrids'. It has no vertex terms or vibrations, its gap of Si is 1.41 eV, or 26% over the 1.12 measured at room temperature, and a start from r²SCAN made seven crystals' gaps 6 to 15% narrower.", "Si₀.₅Ge₀.₅": {"valence": -0.55, "conduction": 0.43}}}, "binding_energy_eV": {"against a free Cl atom": {"with both in charge +1": {"HSE06": 2.74, "HISS": 2.81, "r²SCAN": 2.99}, "with both in charge 0": {"HSE06": 1.5, "HISS": 1.57, "r²SCAN": 1.81}, "at the valence edge": {"HSE06": 1.5, "HISS": 1.57, "r²SCAN": 1.82}, "at mid-gap": {"HSE06": 1.65, "HISS": 1.57, "r²SCAN": 2.03}, "at the conduction edge": {"HSE06": 2.01, "HISS": 2.02, "r²SCAN": 2.24}}}, "reaction_energy_at_mid-gap_eV": {"exchanging atoms with Cl₂ molecules": {"HSE06": -0.34, "HISS": -0.37, "r²SCAN": -0.74}, "from HCl, giving off 1/2 H₂": {"HSE06": 0.64, "HISS": 0.65, "r²SCAN": 0.23}}, "effect on the gap of Si₀.₅Ge₀.₅": {"bare, it is neutral across the gap; with the passivant, it has a deep level in the gap": ["HSE06", "HISS", "TASK"], "bare, it is neutral across the gap; with the passivant, it has the charge −1 across the gap, as a fixed charge or an ionised acceptor": ["r²SCAN"]}, "lowest_held_charges_as_the_Fermi_level_rises_through_that_gap": {"bare": {"HSE06": ["0"], "HISS": ["0"], "TASK": ["0"], "r²SCAN": ["0"]}, "passivated": {"HSE06": ["0", "−1"], "HISS": ["0", "−1"], "TASK": ["0", "−1"], "r²SCAN": ["−1"]}}, "charge_transition_levels_eV": {"bare": {"+1/0": {"HSE06": -1.39, "HISS": -1.3, "TASK": -1.94, "r²SCAN": -1.56}}, "passivated": {"+1/0": {"HSE06": -0.14, "HISS": -0.07, "TASK": -0.54, "r²SCAN": -0.38}, "0/−1": {"HSE06": 0.22, "HISS": 0.53, "TASK": 0.19, "r²SCAN": -0.02}}}, "agreement_of_the_functionals": {"spread_of_the_binding_energy_at_mid-gap": "0.46 eV, or 28% of HSE06's binding energy", "all_give_the_reaction_with_the_elements_one_sign": true}, "bare_at_mid-gap_in_HSE06": [{"charge": "0", "net_spin_moment_mu_B": 0, "atoms": [{"atom": "Si89", "bonds_angstrom": {"O107": 1.636, "Si83": 2.307, "Si104": 2.331, "Ge86": 2.37}, "bond_angles_degrees": [102.7, 103.2, 104.9, 110.4, 112.5, 121.8], "iao_charge": 0.49, "iao_charge_in_the_clean_stack": 0.49}, {"atom": "Si104", "bonds_angstrom": {"O196": 1.64, "O144": 1.65, "Si96": 2.306, "Si89": 2.331}, "bond_angles_degrees": [104.4, 107.4, 107.4, 108.0, 109.8, 119.7], "iao_charge": 1.02, "iao_charge_in_the_clean_stack": 1.02}], "distances_across_the_defect_angstrom": {"Si89–Si104": 2.33}, "largest_move_of_a_host_atom_angstrom": {"within 5 Å": 0.01, "beyond": 0.01}, "included_correction_for_periodic_images_eV": 0.0}], "passivated_in_HSE06": [{"charge": "+1", "net_spin_moment_mu_B": 0, "atoms": [{"atom": "Cl209", "bonds_angstrom": {"Si125": 2.062}, "iao_charge": -0.23}, {"atom": "Si89", "bonds_angstrom": {"O107": 1.635, "Si83": 2.312, "Si104": 2.337, "Ge86": 2.366}, "bond_angles_degrees": [101.0, 104.8, 106.6, 108.8, 112.3, 121.5], "iao_charge": 0.49, "iao_charge_in_the_clean_stack": 0.49}, {"atom": "Si104", "bonds_angstrom": {"O196": 1.641, "O144": 1.657, "Si96": 2.323, "Si89": 2.337}, "bond_angles_degrees": [98.9, 107.9, 108.1, 110.1, 111.4, 119.6], "iao_charge": 1.04, "iao_charge_in_the_clean_stack": 1.02}, {"atom": "Ge103", "bonds_angstrom": {"Si96": 2.333, "Ge95": 2.398, "Si105": 2.47}, "bond_angles_degrees": [103.5, 122.0, 130.6], "iao_charge": 0.13, "iao_charge_in_the_clean_stack": -0.24}, {"atom": "Si125", "bonds_angstrom": {"O201": 1.597, "O191": 1.619, "O152": 1.619, "Cl209": 2.062}, "bond_angles_degrees": [95.8, 103.5, 111.0, 111.3, 114.1, 118.9], "iao_charge": 1.7, "iao_charge_in_the_clean_stack": 1.51}], "distances_across_the_defect_angstrom": {"Si89–Si104": 2.34}, "new_bonds_angstrom": {"Si125–Cl209": 2.06}, "broken_bonds_angstrom": {"Ge103–Si125": 3.95}, "largest_move_of_a_host_atom_angstrom": {"within 5 Å": 0.97, "beyond": 0.38}, "localised_orbitals": [{"eV": 0.29, "spin": "both", "filling": 0.0, "share_on_the_near_atoms": 0.58, "largest_shares": {"Ge103": 0.41}}], "included_correction_for_periodic_images_eV": 0.04}, {"charge": "0", "net_spin_moment_mu_B": 1, "atoms": [{"atom": "Cl209", "bonds_angstrom": {"Si125": 2.065}, "iao_charge": -0.26}, {"atom": "Si89", "bonds_angstrom": {"O107": 1.637, "Si83": 2.313, "Si104": 2.333, "Ge86": 2.37}, "bond_angles_degrees": [101.6, 103.8, 105.9, 109.0, 113.1, 121.7], "iao_charge": 0.49, "iao_charge_in_the_clean_stack": 0.49}, {"atom": "Si104", "bonds_angstrom": {"O196": 1.645, "O144": 1.663, "Si96": 2.315, "Si89": 2.333}, "bond_angles_degrees": [100.4, 107.4, 107.7, 110.6, 111.2, 119.0], "iao_charge": 1.03, "iao_charge_in_the_clean_stack": 1.02}, {"atom": "Ge103", "bonds_angstrom": {"Si96": 2.33, "Ge95": 2.4, "Si105": 2.426}, "bond_angles_degrees": [101.7, 115.2, 120.6], "iao_charge": -0.15, "iao_charge_in_the_clean_stack": -0.24}, {"atom": "Si125", "bonds_angstrom": {"O201": 1.612, "O191": 1.622, "O152": 1.627, "Cl209": 2.065}, "bond_angles_degrees": [96.1, 99.3, 107.3, 115.9, 116.6, 120.8], "iao_charge": 1.68, "iao_charge_in_the_clean_stack": 1.51}], "distances_across_the_defect_angstrom": {"Si89–Si104": 2.33}, "new_bonds_angstrom": {"Si125–Cl209": 2.06}, "broken_bonds_angstrom": {"Ge103–Si125": 3.55}, "largest_move_of_a_host_atom_angstrom": {"within 5 Å": 1.1, "beyond": 0.52}, "hirshfeld_spins": {"Ge103": 0.51}, "hyperfine_couplings_MHz": [{"atom": "Ge103", "isotope": "Ge-73", "isotropic": -113.4, "principal_values": [-169.0, -86.1, -85.2]}, {"atom": "Si87", "isotope": "Si-29", "isotropic": -38.7, "principal_values": [-47.1, -35.3, -33.8]}, {"atom": "Cl209", "isotope": "Cl-35", "isotropic": 14.7, "principal_values": [10.0, 10.2, 24.0]}, {"atom": "Si105", "isotope": "Si-29", "isotropic": 16.9, "principal_values": [8.8, 20.5, 21.3]}], "included_correction_for_periodic_images_eV": 0.0}, {"charge": "−1", "net_spin_moment_mu_B": 0, "atoms": [{"atom": "Cl209", "bonds_angstrom": {"Si125": 2.268}, "iao_charge": -0.37}, {"atom": "Si89", "bonds_angstrom": {"O107": 1.636, "Si83": 2.309, "Si104": 2.325, "Ge86": 2.363}, "bond_angles_degrees": [102.7, 102.8, 105.3, 111.0, 112.7, 121.0], "iao_charge": 0.49, "iao_charge_in_the_clean_stack": 0.49}, {"atom": "Si104", "bonds_angstrom": {"O196": 1.63, "O144": 1.657, "Si96": 2.306, "Si89": 2.325}, "bond_angles_degrees": [105.0, 107.8, 108.1, 109.9, 110.6, 115.3], "iao_charge": 1.03, "iao_charge_in_the_clean_stack": 1.02}], "distances_across_the_defect_angstrom": {"Si89–Si104": 2.32}, "new_bonds_angstrom": {"Si125–Cl209": 2.27}, "largest_move_of_a_host_atom_angstrom": {"within 5 Å": 0.68, "beyond": 0.27}, "localised_orbitals": [{"eV": -3.24, "spin": "both", "filling": 1.0, "share_on_the_near_atoms": 0.55, "largest_shares": {"Cl209": 0.4}}], "included_correction_for_periodic_images_eV": 0.08, "near_atoms_angstrom": {"Si104": [0.08, 0.26, -0.53], "O196": [0.77, -0.55, 0.7], "O144": [-0.92, 1.45, 0.04], "Si96": [-1.12, -1.25, -1.79], "Si131": [1.33, -1.8, 1.58], "Si89": [1.57, 1.24, -2.03], "Cl209": [-1.56, -1.22, 2.62], "Si101": [-2.02, 2.59, -0.43], "Ge103": [-2.35, -2.36, -0.08], "O191": [0.36, -3.1, 1.62], "O107": [2.59, 2.3, -1.3], "O174": [-3.65, 0.54, 1.76], "Si125": [-1.24, -3.37, 1.98], "Si97": [2.32, 3.42, -0.16], "Si105": [-3.97, -0.9, 1.0], "Ge86": [0.25, 2.65, -3.39], "Si83": [2.99, -0.04, -3.31], "O201": [-1.25, -3.73, 3.61], "O200": [-4.58, -1.92, 2.15], "Si117": [-4.59, -1.82, 3.76], "O198": [-3.6, -2.88, 4.48]}}], "higher_forms_with_the_passivant": {"charge +1": {"HSE06": [{"eV_higher": 0.04, "net_spin_moment_mu_B": 0, "new_bonds_angstrom": {"Ge93–H106": 1.69, "Si100–Cl209": 2.03}, "broken_bonds_angstrom": {"Ge93–Si100": 3.23}}], "r²SCAN": [{"eV_higher": 0.04, "net_spin_moment_mu_B": 0, "new_bonds_angstrom": {"Ge93–H106": 1.69, "Si100–Cl209": 2.04}, "broken_bonds_angstrom": {"Ge93–Si100": 3.24}}, {"eV_higher": 0.6, "net_spin_moment_mu_B": 0, "new_bonds_angstrom": {"Si89–Cl209": 2.22, "Si104–Cl209": 2.15}, "broken_bonds_angstrom": {"Si89–Si104": 3.5}}, {"eV_higher": 0.9, "net_spin_moment_mu_B": 0, "new_bonds_angstrom": {"Si89–Si96": 2.47, "Si104–O107": 1.78, "Si125–Cl209": 2.06}, "broken_bonds_angstrom": {"Si89–Si104": 2.72, "Si96–Ge103": 2.76, "Ge103–Si125": 3.46}}, {"eV_higher": 0.96, "net_spin_moment_mu_B": 0, "new_bonds_angstrom": {"Si104–Cl209": 2.09}, "broken_bonds_angstrom": {"Si89–Si104": 3.43}}]}, "charge 0": {"r²SCAN": [{"eV_higher": 0.32, "net_spin_moment_mu_B": 1, "new_bonds_angstrom": {"Si100–Cl209": 2.11}, "broken_bonds_angstrom": {"Ge93–Si100": 2.9}}, {"eV_higher": 0.5, "net_spin_moment_mu_B": 1, "new_bonds_angstrom": {"Si105–Cl209": 2.1}, "broken_bonds_angstrom": {"Ge103–Si105": 3.24}}, {"eV_higher": 0.83, "net_spin_moment_mu_B": 1, "new_bonds_angstrom": {"Si89–Cl209": 2.12}, "broken_bonds_angstrom": {"Ge86–Si89": 3.28}}, {"eV_higher": 1.11, "net_spin_moment_mu_B": 1, "new_bonds_angstrom": {"Si104–Cl209": 2.23}}]}, "charge −1": {"r²SCAN": [{"eV_higher": 0.47, "net_spin_moment_mu_B": 0, "new_bonds_angstrom": {"Si89–Si96": 2.37, "Ge103–Si104": 2.42}, "broken_bonds_angstrom": {"Si89–Si104": 3.49, "Si96–Ge103": 3.7}}, {"eV_higher": 1.39, "net_spin_moment_mu_B": 0, "new_bonds_angstrom": {"Si104–O107": 1.77, "Si125–Cl209": 2.31}, "broken_bonds_angstrom": {"Si89–Si104": 2.66}}]}}, "run_times": ["r²SCAN relaxation in our DFT code, 13 runs (208 atoms): 54 to 414 s each on 16 vCPUs (AMD EPYC, AMD EPYC 9755, Intel Xeon).", "search of the defect's forms with the learned potential PET-MAD, 5 runs (208 to 209 atoms): 115 to 293 s each on 16 vCPUs (AMD EPYC, Intel Xeon).", "r²SCAN single point with a search for lower states in our DFT code, 4 runs (208 atoms): 113 to 633 s each on 16 vCPUs (AMD EPYC, Intel Xeon).", "r²SCAN rough single points on the proposed forms in our DFT code, 8 runs (208 to 209 atoms): 67 to 238 s each on 16 vCPUs (AMD EPYC 9755, Intel Xeon, Intel Xeon 6975P-C, Intel Xeon Platinum 8259CL).", "relaxations with a learned potential, and not DFT, 14 runs (208 to 209 atoms): 4 to 13 s each on one shared H100.", "HSE06 relaxation in our DFT code, 5 runs (208 to 209 atoms): 292 to 3,841 s each on 16 vCPUs (AMD EPYC, Intel Xeon, Intel Xeon Platinum 8259CL).", "HSE06 single point with a search for lower states in our DFT code (208 atoms): 31 s on one H200.", "HSE06 single point with a search for lower states in our DFT code, 6 runs (208 to 209 atoms): 34 to 46 s each on one H100.", "HISS single point with a search for lower states in our DFT code, 6 runs (208 to 209 atoms): 48 to 64 s each on one H100.", "TASK single point with a search for lower states in our DFT code, 5 runs (208 to 209 atoms): 12 to 14 s each on one H100.", "TASK single point with a search for lower states in our DFT code (208 atoms): 99 s on 16 vCPUs (AMD EPYC).", "r²SCAN relaxation in our DFT code, 28 runs (208 to 209 atoms): 11 to 28 s each on one H100.", "r²SCAN single point with a search for lower states in our DFT code, 4 runs (209 atoms): 12 to 15 s each on one H100.", "HSE06 relaxation in our DFT code, 3 runs (209 atoms): 16 to 24 s each on one H100."]}